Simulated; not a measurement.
{"fragment": "Mo(N(CH3)2)", "formula": "MoC2H6N", "covered_by": "O*, 12 in the cell, or 10.7 a nm²", "face": "Mo(110)", "about": "Part of a network of reactions for the thermal atomic layer deposition of Mo on itself. The slab was cut from the crystal at rev-vdW-DF2's lattice (a = 3.149 Å), and is 6.7 Å thick, with its lowest 50% of atoms held. In rev-vdW-DF2's tests of this slab with Cl, CO and an adatom, a finer k-mesh than the energies' moved an energy of adsorption by up to 0.03 eV (1.5%), a wider cell (where the site was the same) by 0.02 eV (0.8%), and more held layers by 0.02 eV (0.9%), where the percentages are of those energies' mean size. ", "method": "Plane-wave PAW DFT in our DFT code. rev-vdW-DF2 made the structures and vibrations, from starts that learned potentials proposed, and r²SCAN+rVV10, optB88-vdW and RPBE are single points on those structures. optB88-vdW is close kin to rev-vdW-DF2, so their agreement shows little. RPBE has no dispersion, so it binds large fragments too weakly, to the slab and to each other. A star marks what is adsorbed. Energies are electronic, with no zero-point energy unless they say so. PET-MAD ran with D3 dispersion. The slab is Mo64, with its lowest 32 atoms held, in a cell of 1.12 nm² by 25 Å, with a dipole correction. Its k-mesh is 2×2 shifted for structures and 3×3 for energies, which are extrapolated from a Gaussian smearing of 0.2 eV. Each energy had a search for lower electronic states. rev-vdW-DF2's also tested for a magnet, and the other methods have spin only where it found one. In a bond or a structure the slab's atoms are marked (s) and the layer's (l), and z is from the slab's highest atom under the layer alone. Atoms count as bonded within 1.22 times the sum of their covalent radii plus 0.1 Å, and hollows of different stacking aren't told apart. Wavenumbers are with the slab held still, so by the reduced mass the stretch of a bond to one of its atoms is too low, by up to about half where that atom is much the lighter. The layer is held still too, so the stretch of a heavy atom's bond to one of its light atoms can be several times too low. The layer's copies are spectators, and whatever the equation names is added to them. Every structure has that same count, which stay whole on the slab but are arranged anew, and its energy is taken against the layer alone, as its own search arranged it, which needn't be the lowest way. What is added can squeeze the spectators into the rest of a small cell, which can cost more than on a wide face at this coverage. Only a metal atom that is added, bare or in a complex, may bond to spectators, and not if one of its ligands is their like. Any other bond to one counts as another species, and so as another step. Whether such a layer would form, or last at a process's temperature, isn't tested here.", "the_layer_alone_in_rev-vdW-DF2": {"copies_by_their_bonds": {"O to 3 Mo": 11, "O to 4 Mo": 1}}, "known_errors": ["Against 9 binding energies of H, O and small molecules on Ru, Rh and Ir, derived from measurements, the mean absolute error was 0.33 eV (29% of the mean size) in rev-vdW-DF2, 0.49 (43%) in r²SCAN+rVV10, 0.33 (29%) in optB88-vdW and 0.29 (25%) in RPBE. In rev-vdW-DF2, all of them were too strong. RPBE's error is mostly that of NH₃ and two alkanes, which it binds too weakly or not at all. In rev-vdW-DF2, 7 differences between them of over 0.2 eV (0.61 on average) were 25% off, and 100% had the right sign. So rev-vdW-DF2 missed our pass mark (0.2 eV and 25%, with differences under 50% off and 85% right in sign). Trends between faces are barely tested. No measured case had a halogen, a precursor or a large ligand, or was on Mo or a compound.", "In all 26 whole reactions that were checked against tabulated enthalpies (of metal halides, carbonyls and RuO₄), all four methods put the way from the gaseous precursor to the film too far uphill, by a mean 1.6 to 1.9 eV a molecule (47% to 57% of the mean size). Their spread doesn't show this error, and how it's shared among the steps is unknown.", "That check is of clean faces. Among spectators only two values were checked, water's binding among O on Ru and CO's barrier to burning among O on Rh (with 0.44 of a layer, against the measured 0.5), and the mean absolute error was 0.18 eV (20% of the mean size) in rev-vdW-DF2, 0.33 (37%) in r²SCAN+rVV10, 0.18 (21%) in optB88-vdW and 0.27 (30%) in RPBE. These are too few for a pass.", "A lower arrangement may exist. A fragment that is no step's reactant has seldom had such a start.", "Of 161 random states and tops on covered faces, a search twice as long from another seed found one lower by over 0.1 eV for 29 (18%), by 1.12 eV at most, and only a higher one for 25. It found one for 1 of the 2 that had none.", "In 14 random cases with no spin in the narrower cells, VASP's r²SCAN+rVV10 gave the saddles' heights over their two ends within 0.008 eV of this program's on average (1.0% of their mean size), and 0.04 eV at worst."], "search": "The learned potential PET-MAD relaxed 56 starts, and then 32 changes to the lowest. Another learned potential relaxed the lowest again. DFT relaxed 5 of the proposed structures.", "reaction": "Mo(solid) + 2 CH4(g) + NH3(g) → Mo(N(CH3)2)* + 2.5 H2(g)", "its_energy_eV": {"covered": {"rev-vdW-DF2": 2.06, "r²SCAN+rVV10": 2.24, "optB88-vdW": 1.97, "RPBE": 3.45, "range": "1.48 eV, 61% of their mean size (0.27 eV without RPBE)", "signs": "agree"}, "clean": {"rev-vdW-DF2": 1.78, "r²SCAN+rVV10": 2.0, "optB88-vdW": 1.63, "RPBE": 2.88}}, "rise_from_the_clean_face_eV": {"rev-vdW-DF2": 0.28, "r²SCAN+rVV10": 0.25, "optB88-vdW": 0.34, "RPBE": 0.57, "range": "0.32 eV, 89% of their mean size (0.09 eV without RPBE)", "signs": "agree"}, "in_rev-vdW-DF2": {"bonded": "Mo to 4 Mo; N to 1 Mo; Mo to a spectator's O", "bonded_on_the_clean_face": "Mo to 4 Mo; N to 1 Mo", "bonds_to_the_slab_Å": {"Mo1–Mo(s)": [2.46, 2.64, 2.81, 3.01], "N6–Mo(s)": [2.23]}, "own_bonds_Å": {"Mo1–C2": 2.47, "Mo1–H4": 2.08, "C2–H4": 1.15, "Mo1–N6": 2.06, "C2–N6": 1.46, "N6–C7": 1.48}, "bader_charge_e": 0.48, "bader_charges_e": {"Mo1": 0.8, "C2": 0.25, "N6": -1.07, "C7": 0.3}, "work_function_eV": {"the_layer_alone": 5.94, "with_it": 4.73}, "wavenumbers_cm-1": "101 112 179 188 206 215 235 264 310 322 450 523 864 1014 1055 1092 1121 1171 1318 1384 1408 1427 1437 1526 2458 2905 2916 2976 2999 3035", "to_the_nearest_spectators_Å": ["Mo1–O(l) 1.92", "H8–O(l) 2.52", "H10–O(l) 2.98"], "structure_Å": "Mo1 0.00 0.00 1.83; C2 -0.94 2.01 2.93; H3 -1.11 1.92 4.01; H4 0.19 1.86 2.74; H5 -1.06 3.05 2.60; N6 -1.74 1.06 2.17; C7 -2.83 0.47 2.97; H8 -3.65 1.19 3.07; H9 -2.47 0.19 3.97; H10 -3.21 -0.44 2.48; Mo(s) -1.72 1.14 -0.06; Mo(s) -1.02 -1.44 -0.13; Mo(s) 0.97 1.25 -0.05; Mo(s) 1.75 -1.41 -0.17; O(l) 0.40 -1.83 1.41; O(l) -4.01 2.74 1.11; O(l) -5.08 -2.29 1.07"}, "run_times": ["a search for a fragment's layers with the learned potential PET-MAD (89 atoms): 1,288 s on 16 vCPUs (AMD EPYC).", "anneals by molecular dynamics, and relaxations with a learned potential, and not DFT (76 atoms): 125 s on one shared H100.", "relaxations with a learned potential, and not DFT, 2 runs (76 to 86 atoms): 2 s each on one shared H100.", "rev-vdW-DF2 relaxation of a slab in our DFT code, 10 runs (76 to 86 atoms): 40 to 609 s each on 16 vCPUs (AMD EPYC, Intel Xeon).", "rev-vdW-DF2 single point on a slab in our DFT code, with a search for lower electronic states, 4 runs (76 to 86 atoms): 20 to 388 s each on 16 vCPUs (AMD EPYC).", "a search for a fragment's poses with the learned potential PET-MAD (74 atoms): 136 s on 16 vCPUs (AMD EPYC).", "a search for a fragment's poses among spectators with the learned potential PET-MAD (86 atoms): 353 s on 16 vCPUs (AMD EPYC).", "r²SCAN+rVV10 single point on a slab in our DFT code, with a search for lower electronic states, 2 runs (76 to 86 atoms): 150 to 289 s each on 16 vCPUs (AMD EPYC).", "optB88-vdW single point on a slab in our DFT code, with a search for lower electronic states, 2 runs (76 to 86 atoms): 68 to 125 s each on 16 vCPUs (AMD EPYC, Intel Xeon).", "RPBE single point on a slab in our DFT code, with a search for lower electronic states, 2 runs (76 to 86 atoms): 35 to 181 s each on 16 vCPUs (AMD EPYC, Intel Xeon).", "rev-vdW-DF2 force constants of an adsorbate by finite differences in our DFT code, 2 runs (86 atoms): 506 to 1,764 s each on 16 vCPUs (AMD EPYC, Intel Xeon)."]}